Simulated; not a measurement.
{"formula": "K2MnBr4", "space_group": "P2_1/m", "property": "magnetic ordering temperature, exchange couplings and magnons", "method": {"name": "r²SCAN+U+rVV10 (U = 1.7 eV on Mn) fit to collinear orders' energies, with a classical Monte Carlo", "program": "The DFT code and UppASD 6.0.2", "known_error": "On oxides and fluorides with a U it was mostly too low, and came within a quarter of the measured ordering temperature for 7 of 9 in our first test but only 1 of 11 in a second, where it gave 0.1 to 2 times the measured one, and it was far too high for a ferromagnetic iodide."}, "notes": ["These values belong to the calculated collinear order, which may well not be the real one, and another order would have others.", "The couplings are from the energies of collinear orders, with the relaxed crystal held. 17 runs were made, in cells of up to 28 atoms. The k-meshes have 12 to 27 points.", "The model leaves out anisotropy, which can hold a collinear order against a small gain.", "The Curie–Weiss temperature is much rougher than an ordering temperature, and can have the wrong sign where couplings compete.", "A coupling's neighbours are the number of such pairs that an atom of its first site has, on average.", "With the same couplings, quantum spins S would have mean-field and Curie–Weiss temperatures (S + 1)/S times as large as these classical ones.", "With a U the couplings and magnons may still be too strong. Classical spins order too low, which can hide that in the temperature.", "The remaining notes are on the crystal's structure and ground state.", "In our tests on five chlorides and bromides, the gap in r²SCAN with a U was up to 1.5 eV too narrow.", "r²SCAN+U+rVV10 can choose the wrong magnetic order, or give one to a crystal that really has none."], "caution": "Some of these results are doubtful; see the notes after them.", "values": {"neel_temperature_K": null, "mean_field_temperature_K": null, "curie_weiss_temperature_K": -3.8, "model_keeps_the_order": false, "magnon_bandwidth_meV": null, "mean_spins_with_what_they_induce_μB": {"Mn": 5.0}, "chief_couplings": [{"pair": "Mn–Mn", "distance_Å": 5.76, "neighbours": 2, "spins": "half opposed", "J_meV": -0.21}, {"pair": "Mn–Mn", "distance_Å": 6.55, "neighbours": 2, "spins": "half opposed", "J_meV": 0.03}, {"pair": "Mn–Mn", "distance_Å": 6.74, "neighbours": 2, "spins": "half opposed", "J_meV": 0.0}, {"pair": "Mn–Mn", "distance_Å": 7.4, "neighbours": 2, "spins": "opposed", "J_meV": -0.22}, {"pair": "Mn–Mn", "distance_Å": 7.4, "neighbours": 2, "spins": "opposed", "J_meV": -0.06}, {"pair": "Mn–Mn", "distance_Å": 8.49, "neighbours": 2, "spins": "half opposed", "J_meV": -0.02}, {"pair": "Mn–Mn", "distance_Å": 8.93, "neighbours": 2, "spins": "parallel", "J_meV": -0.01}]}, "structure": {"cell": {"a": 7.398, "b": 7.396, "c": 8.925, "beta": 108.2}, "sites": [["K", "2e", 0.2182, 0.25, 0.0554], ["K", "2e", 0.2577, 0.25, 0.5639], ["Mn", "2e", 0.7687, 0.25, 0.1978], ["Br", "2e", 0.5761, 0.25, 0.3819], ["Br", "2e", 0.5804, 0.25, 0.9115], ["Br", "4f", -0.0025, 0.4937, 0.7415]], "relaxed_in": "r²SCAN+U+rVV10 (U = 1.7 eV on Mn)", "starting_structure": "a calculated one, made by putting other elements into a structure from the Materials Project or the Crystallography Open Database and relaxing it with the learned potential PET-OMat"}, "ground_state": {"method": "r²SCAN+U+rVV10", "program": "dft", "energy_above_hull_meV_per_atom": 34, "magnetic_order": "antiferromagnetic"}, "notes_on_the_results": {"notes": ["They are fitted to E = −Σ J e·e over pairs of unit vectors, so a positive J favours parallel spins. There are 7 couplings, out to 8.9 Å, which take in those of longer bonds. The fit misses the energies by 0.00 meV per spin, where those energies span 0.79 meV per spin.", "All of one atom's couplings add up to: Mn +0.54 meV. In such a sum each counts as positive where it favours this order. In the model, parallel spins lie 0.76 meV per spin above this order, with the structure held.", "Cooled in UppASD, the model ends in a spiral or canted state, 0.04 meV per spin below this order. That gain is 13.9% of the cooled state's energy. In that state the Mn–Mn pairs at 5.76 Å that are parallel in this order have a mean cosine of −0.31, and the Mn–Mn pairs at 5.76 Å that are opposed in this order have a mean cosine of −0.32.", "In a classical Monte Carlo (UppASD) the cooled state orders at 1.00 K, against 2.3 K in mean field. Since that state isn't the collinear order that was calculated, neither of its temperatures is given as a value."]}, "run_times": {"this_property": ["r²SCAN+U+rVV10 single point, 17 runs (spin-polarised): from 7 s (14 atoms, 3×3×3 k-mesh) to 22 s (28 atoms, 12 k-points) on 16 vCPUs (Intel Xeon), summing to 3.5 min.", "UppASD, classical Heisenberg Monte Carlo temperature scan with the model's ground state (4 spins and 28 couplings per cell, supercells of some thousands of spins): 32 s on 16 vCPUs (Intel Xeon).", "Together these used 64 vCPU-minutes."]}}